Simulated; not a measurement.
{"reaction": "TaCl4(OiPr) → TaCl4 + OiPr", "what": "Loss of OiPr from tetrachloro(isopropoxo)tantalum as a radical, in the gas", "ligands": {"OiPr": "isopropoxo"}, "about": "Each species is calculated as one uncharged molecule in vacuum, in its lowest form found, whatever its form in a real solid, liquid or vapour. Molecules are chosen to fill series, and some have never been made.", "series": ["Loss of OiPr from MCl4(OiPr) as a radical, in the gas", "Loss of X from TaCl4X as a radical, in the gas", "Loss of OiPr from Ta(OiPr)Z4 as a radical, in the gas", "Loss of OiPr from Ta(OiPr)ₙCl₅₋ₙ as a radical, in the gas"], "method": {"program": "The DFT code, in Gaussian basis sets, with all electrons and scalar relativity (X2C).", "structures": "Shapes, conformers and spins were searched with the learned potential OrbMol-v2. The lowest few of each spin were then relaxed in PBE0-D3(BJ), which also gave the harmonic vibrations. That used x2c-TZVPPall on C and H, and the energies' basis on other atoms.", "energies": "Single points on those structures, each with a search for lower electronic states, in x2c-TZVPPall (quadruple zeta from K on) with added diffuse functions, and with no counterpoise correction. Open shells are unrestricted, and so is a singlet where that lowers it. Each species has the spin that is lowest in ωB97M-V, which is the main method. ωB97M(2) is a double hybrid. Its second-order term can fail badly for a partly filled d shell, above all in the first row.", "CCSD(T)": "On restricted Hartree–Fock orbitals, in x2c-TZVPPall, plus MP2's change on going to x2c-QZVPPall with added diffuse functions. Hf to Hg instead have cc-pwCVTZ-PP and cc-pwCVQZ-PP, with core potentials. The valence is correlated, with any shells just under it, and the rest is frozen. It isn't extrapolated to a complete basis.", "thermal_terms": "An ideal gas at 1 bar, of rigid rotors with PBE0-D3(BJ)'s unscaled harmonic vibrations. The entropy of modes under about 100 cm⁻¹ is damped by Grimme's formula. Only one conformer counts, so entropies and free energies of floppy molecules are rough. All the methods share these terms, and the spin–orbit shift.", "charges_and_bond_orders": "Intrinsic charges and spin populations come from the DFT code's own form of intrinsic atomic orbitals, and bond orders are Wiberg–Mayer indices in similar orbitals.", "spin_orbit_coupling": "Its shift is that of self-consistent two-component PBE0, in a triple-zeta basis with spin–orbit core potentials on heavy atoms. A light degenerate radical has its first-order lowering instead, and a free F, Cl or Br atom has its hydride's shift plus that lowering (an atom's from the DFT code's built-in PBE atom)."}, "check_against_measurements": "This reaction counts as unchecked, as the check had too few cases like it. On 30 measured transition metals' bond enthalpies (nearly all to F, Cl or methyl, and none of them to Zr or Hf), ωB97M-V is off by a mean of 18 kJ/mol (4.8%), and passes the marks that were set beforehand.", "check_of_the_search": "Of 139 random reactions that were searched again, with 2.5 times the effort and other random starts, 0 of 263 species and 2 of 32 saddles came out over 4 kJ/mol lower. The largest fall in a barrier was 41 kJ/mol (13%). The reaction enthalpies moved by a mean of 0.1 kJ/mol (0.04%). That leaves out 1 whose repeat hadn't ended.", "products_less_reactants": {"enthalpy_at_298_K_kJ_per_mol": {"ωB97M-V": 390.4, "PBE0-D3(BJ)": 386.9, "r²SCAN-D4": 392.3, "ωB97M(2)": 411.7, "CCSD(T)": 415.0}, "agreement": "The 5 values agree on its sign. They span 28 kJ/mol, or 7% of ωB97M-V's.", "its_parts_kJ_per_mol": {"ωB97M-V electronic energy": 404.2, "spin–orbit shift": -3.0, "PBE0-D3(BJ) zero-point energy": -11.1, "heating to 298 K": 0.2}, "PBE0-D3(BJ)_entropy_at_298_K_J_per_mol_K": 183, "ωB97M-V_Gibbs_energy_at_1_bar_kJ_per_mol": {"298 K": 336, "500 K": 296, "700 K": 257}, "D3(BJ)_dispersion's_part_of_PBE0's_value_kJ_per_mol": 16.4}, "the_broken_bond_in_PBE0-D3(BJ)": {"ligand": "OiPr", "distances_Å": {"Ta–O": 1.809}, "bond_order": 1.23, "relaxed_force_constant_N_per_m": 481, "ligand's_intrinsic_charge_e": -0.13, "ligand's_Bader_charge_e": -0.44, "electronic_energy_to_part_the_unrelaxed_fragments_kJ_per_mol": 502, "their_relaxation_afterwards_kJ_per_mol": {"the rest": -93, "the ligand": -8}}, "ceilings_on_the_rate": {"method": "A rough ceiling, as no path was searched: the equilibrium constant, times the rate at which the two products would rejoin if every collision of hard spheres 5 Å across did so, and at most kT/h. A barrier to rejoining, a change of spin or the need to line up makes the real rate lower, perhaps by powers of ten. It's the forward rate alone, in the high-pressure limit, so a small molecule at a reactor's pressure can be far slower, and a surface far faster. The rates aren't checked against measurements, and an error of 10 kJ/mol changes one 8-fold at 300 °C. The methods share their entropies, whose error can be tenfold too, and isn't in the spread.", "200 °C": {"log10_of_the_rate_per_s": {"ωB97M-V": -23.6, "PBE0-D3(BJ)": -23.2, "r²SCAN-D4": -23.8, "ωB97M(2)": -25.9, "CCSD(T)": -26.3}, "spread_across_methods_in_powers_of_ten": 3.1, "in_ωB97M-V": {"set_by": "the products' parting", "ΔH_kJ_per_mol": 389, "log10_of_the_prefactor_of_exp(−ΔH/RT)_per_s": 19.3}}, "300 °C": {"log10_of_the_rate_per_s": {"ωB97M-V": -16.0, "PBE0-D3(BJ)": -15.7, "r²SCAN-D4": -16.2, "ωB97M(2)": -18.0, "CCSD(T)": -18.3}, "spread_across_methods_in_powers_of_ten": 2.6, "in_ωB97M-V": {"set_by": "the products' parting", "ΔH_kJ_per_mol": 387, "log10_of_the_prefactor_of_exp(−ΔH/RT)_per_s": 19.3}}, "400 °C": {"log10_of_the_rate_per_s": {"ωB97M-V": -10.7, "PBE0-D3(BJ)": -10.5, "r²SCAN-D4": -10.9, "ωB97M(2)": -12.4, "CCSD(T)": -12.6}, "spread_across_methods_in_powers_of_ten": 2.2, "in_ωB97M-V": {"set_by": "the products' parting", "ΔH_kJ_per_mol": 386, "log10_of_the_prefactor_of_exp(−ΔH/RT)_per_s": 19.2}}}, "species": [{"species": "TaCl4(OiPr)", "name": "tetrachloro(isopropoxo)tantalum", "formula": "C3H7Cl4OTa", "spin": "singlet", "starts_relaxed": {"by the learned potential": 32, "by DFT, until clearly higher": 4}, "in_PBE0-D3(BJ)": {"bonds_to_the_centre": [{"ligand": "Cl", "count": 1, "distances_Å": {"Ta–Cl": 2.344}, "bond_order": 0.86, "relaxed_force_constant_N_per_m": 198, "ligand's_intrinsic_charge_e": -0.37}, {"ligand": "Cl", "count": 2, "distances_Å": {"Ta–Cl": 2.291}, "bond_order": 0.98, "relaxed_force_constant_N_per_m": 232, "ligand's_intrinsic_charge_e": -0.3}, {"ligand": "Cl", "count": 1, "distances_Å": {"Ta–Cl": 2.328}, "bond_order": 0.9, "relaxed_force_constant_N_per_m": 216, "ligand's_intrinsic_charge_e": -0.34}, {"ligand": "OiPr", "count": 1, "distances_Å": {"Ta–O": 1.809}, "bond_order": 1.23, "relaxed_force_constant_N_per_m": 481, "ligand's_intrinsic_charge_e": -0.13}], "angles_degrees": {"Cl–Ta–Cl": [89, 90, 127, 177], "Cl–Ta–O": [90, 94, 116, 117]}, "centre's_charge_e": {"intrinsic": 1.44, "Bader": 2.71}, "dipole_moment_D": 4.17, "highest_filled_level_eV": -8.57, "orbital_gap_eV": 5.44, "zero_point_energy_kJ_per_mol": 271.7, "entropy_at_298_K_J_per_mol_K": 499, "strongest_harmonic_infrared_bands_[cm⁻¹,km/mol]": [[357, 166], [394, 128], [1058, 332], [1136, 303], [3146, 44]], "atoms_Å": "Ta 0.000 0.000 0.000; Cl 1.015 1.774 1.147; Cl -0.750 -0.801 2.011; Cl -0.925 -1.850 -1.068; Cl 2.015 -0.445 -0.995; C -1.341 2.812 -2.568; C -1.547 2.505 -1.104; C -2.989 2.587 -0.662; O -1.074 1.180 -0.852; H -0.289 2.720 -2.840; H -1.662 3.833 -2.777; H -1.925 2.131 -3.188; H -0.922 3.158 -0.485; H -3.362 3.601 -0.813; H -3.606 1.900 -1.244; H -3.085 2.338 0.395"}}, {"species": "TaCl4", "name": "tantalum tetrachloride", "formula": "Cl4Ta", "spin": "doublet", "⟨S²⟩_in_ωB97M-V": 0.752, "starts_relaxed": {"by the learned potential": 16, "by DFT, until clearly higher": 5}, "in_PBE0-D3(BJ)": {"bonds_to_the_centre": [{"ligand": "Cl", "count": 4, "distances_Å": {"Ta–Cl": 2.266}, "bond_order": 1.06, "relaxed_force_constant_N_per_m": 278, "ligand's_intrinsic_charge_e": -0.29}], "angles_degrees": {"Cl–Ta–Cl": [103, 124]}, "centre's_charge_e": {"intrinsic": 1.15, "Bader": 2.23}, "centre's_intrinsic_spin_population": 0.91, "dipole_moment_D": 0.0, "highest_filled_level_eV": -5.84, "orbital_gap_eV": 2.72, "zero_point_energy_kJ_per_mol": 12.6, "entropy_at_298_K_J_per_mol_K": 382, "strongest_harmonic_infrared_bands_[cm⁻¹,km/mol]": [[107, 7], [392, 58], [406, 204]], "atoms_Å": "Ta 0.000 0.000 0.000; Cl 0.661 -1.938 -0.971; Cl 1.082 1.975 -0.246; Cl 0.254 -0.437 2.209; Cl -1.998 0.399 -0.992"}}, {"species": "OiPr", "name": "isopropoxyl radical", "formula": "C3H7O", "smiles": "CC(C)[O]", "spin": "doublet", "⟨S²⟩_in_ωB97M-V": 0.754}], "run_times": ["search over shapes, conformers and spins, with the learned potential OrbMol-v2, 3 runs (5 to 16 atoms): 14 to 86 s each on 4 vCPUs (AMD EPYC).", "PBE0-D3(BJ) relaxations and vibrations, in the DFT code (16 atoms): 799 s on 8 vCPUs (AMD EPYC).", "single points in four functionals, with PBE0's charges and bond orders, in the DFT code (16 atoms): 141 s on 8 vCPUs (AMD EPYC).", "PBE0-D3(BJ) relaxations and vibrations, in the DFT code, 2 runs (5 to 11 atoms): 35 to 1,761 s each on 4 vCPUs (AMD EPYC).", "single points in four functionals, with PBE0's charges and bond orders, in the DFT code, 2 runs (5 to 11 atoms): 49 to 140 s each on 4 vCPUs (AMD EPYC).", "PBE0 single points without and with spin–orbit coupling, in the DFT code (16 atoms): 29 s on 8 vCPUs (AMD EPYC).", "CCSD(T) in a triple-zeta basis, and MP2 in a quadruple-zeta one, in the DFT code (16 atoms): 649 s on 32 vCPUs (AMD EPYC).", "PBE0 single points without and with spin–orbit coupling, in the DFT code, 2 runs (5 to 11 atoms): 33 to 47 s each on 4 vCPUs (AMD EPYC).", "CCSD(T) in a triple-zeta basis, and MP2 in a quadruple-zeta one, in the DFT code (5 atoms): 214 s on 16 vCPUs (AMD EPYC).", "CCSD(T) in a triple-zeta basis, and MP2 in a quadruple-zeta one, in the DFT code (11 atoms): 95 s on 8 vCPUs (AMD EPYC).", "PBE0-D3(BJ) single points of the two unrelaxed fragments, in the DFT code (5 atoms): 19 s on 8 vCPUs (AMD EPYC)."]}